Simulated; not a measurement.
{"material": "amorphous Al₇₇B₂₃ oxide", "family": "silicate glasses and oxynitrides", "design": {"base": "Al", "second": "B", "second_percent": 23, "third": null, "third_percent": 0, "fourth": null, "fourth_percent": 0, "nitrogen": 0}, "nominal_atomic_percent": {"Al": 30.8, "B": 9.2, "O": 60.0}, "method": "The learned potential PET-MAD-S 1.6 cooled 6 melts of about 100 atoms (starting temperature 3300 to 3800 K) at 91 to 100 K/ps, with its pressure corrected to DFT's, to 45% of their starting temperature, and then to 300 K in a few ps. r²SCAN+rVV10 then relaxed each glass's atoms and volume at 0 K. Springs kept the hot anions from pairing. So fast a quench leaves more disorder than a real glass has, and the composition may really crystallise or unmix. VASP then calculated the cells in r²SCAN+rVV10 at one k-point, without spin. A cell counts as relaxed if no force is over 0.15 eV/Å. A learned potential proposes how the ions follow a strain or a field, and directions in which it slides are pinned. That can leave one cell's modulus a fifth too high. The moduli are Voigt's averages, an upper bound. Neighbours are counted within 1.32 times the cation's usual distance to its three nearest anions, and their means are over the cations. The mean bond length averages each kind of bond's median. The formation energy is from the elements' crystals and molecules, whose runs had their own cutoff and k-meshes, with no correction. The electrons' responses are plain r²SCAN's. The spectrum is of independent electrons on a finer mesh, with the empty bands raised by HSE06's shift. Tauc's line is fitted where α is 30,000 to 200,000 per cm, and no gap is given where it ends well below the cells' lowest transitions. The index is at 633 nm, from ε∞ in a finite field, with that spectrum's dispersion.", "check_against_measurements": {"summary": "Against measurements on dense films and bulk glasses of oxides and oxynitrides, this method's mean error, and its root-mean-square error in a change, were: density 1% low and 5% (45 cases); Young's modulus 18% low and 21% (29 cases); index 1% high and 3% (34 cases); dielectric constant κ 3% low and 37% (76 cases); Tauc gap 13% low and 23% (31 cases, and 1 with no value). Over amorphous materials of all sorts, they were 1% high and 2% for 50 bond lengths, and 1% high and 13% for 53 coordination numbers. No formation energy or thermal conductivity was compared.", "properties": {"density": {"bar": "met", "least_change_taken_as_resolved": "12%"}, "Young's modulus": {"bar": "missed, with an error in a change of 21% (23% among films), against a bar of 11% and 64% for predicting no change", "least_change_taken_as_resolved": "26%"}, "refractive index": {"bar": "missed, with an error in a change of 4.1% among films, against a bar of 3.5% and 19% for predicting no change", "least_change_taken_as_resolved": "7%"}, "dielectric constant κ": {"bar": "missed, with an error in a change of 37% (45% among films), against a bar of 15% and 90% for predicting no change", "least_change_taken_as_resolved": "45%"}, "Tauc gap": {"bar": "missed, with an error in a change of 23%, against a bar of 9% and 39% for predicting no change", "least_change_taken_as_resolved": "26%"}, "mean bond length": {"bar": "missed, with an error in a change of 2.7% among films, against a bar of 2% and 22% for predicting no change", "least_change_taken_as_resolved": "4%"}, "mean coordination number": {"bar": "missed, with an error in a change of 13% (15% among films), against a bar of 10% and 69% for predicting no change", "least_change_taken_as_resolved": "17%"}}}, "density_g_per_cm3": {"mean": 2.936, "standard_error": 0.034, "cells": 6}, "youngs_modulus_gpa": {"mean": 139.17, "standard_error": 6.613, "cells": 6}, "refractive_index": {"mean": 1.631, "standard_error": 0.006, "cells": 4}, "static_dielectric_constant": {"mean": 6.888, "standard_error": 0.067, "cells": 4}, "tauc_gap_ev": {"mean": 6.013, "standard_error": 0.082, "cells": 4}, "mean_coordination": {"mean": 4.346, "standard_error": 0.05, "cells": 6}, "mean_bond_length_angstrom": {"mean": 1.748, "standard_error": 0.007, "cells": 6}, "formation_energy_ev_per_atom": {"mean": -3.046, "standard_error": 0.005, "cells": 6}, "reuss_lower_bound_on_youngs_modulus_gpa": 132.539, "neighbours": {"Al": {"O": {"number": 4.703, "median_distance_angstrom": 1.819}}, "B": {"O": {"number": 3.145, "median_distance_angstrom": 1.388}}, "O": {"Al": {"number": 2.417, "median_distance_angstrom": 1.819}, "B": {"number": 0.481, "median_distance_angstrom": 1.388}}}, "spectrum": {"note": "Near and below the gap it includes the defect states that so fast a quench leaves.", "photon_energy_ev": [5.0, 5.5, 6.0, 6.5, 7.0, 7.5, 8.0, 8.5, 9.0], "epsilon_2": [0.0, 0.004, 0.02, 0.066, 0.166, 0.33, 0.52, 0.724, 0.953]}, "notes_on_the_results": {"remarks": ["HSE06's highest filled and lowest empty levels at Γ, which may be a defect's, lie 5.71, 5.88, 5.43, 5.54 eV apart in the cells. It puts the six levels on each side of the gap 1.16 eV further apart, on average, than r²SCAN does.", "Tauc's line is fitted to the cells' mean r²SCAN spectrum of independent electrons, raised by that much, where α is 30,000 to 200,000 cm⁻¹. α first reaches 10,000 cm⁻¹ at 6.50 eV and 100,000 cm⁻¹ at 7.90 eV.", "The cells' own indices are 1.630, 1.646, 1.618, 1.631, and those cells' mean density is 2.896 g/cm³."]}, "run_times": ["melt and quench on the learned potential PET-MAD-S 1.6 (with VASP's single points, to correct its pressure), 5 runs (100 atoms): 5,990 to 9,045 s each on 4 vCPUs (AMD EPYC).", "r²SCAN+rVV10 relaxation in VASP, 6 runs (100 atoms): 188 to 607 s each on 16 vCPUs (AMD EPYC, Intel Xeon).", "r²SCAN response to a field in VASP, 4 runs (100 atoms): 382 to 872 s each on 16 vCPUs (AMD EPYC, Intel Xeon).", "r²SCAN+rVV10 force constants in VASP, 4 runs (100 atoms): 361 to 614 s each on 16 vCPUs (AMD EPYC, Intel Xeon).", "r²SCAN+rVV10 elastic constants in VASP, 6 runs (100 atoms): 512 to 1,619 s each on 16 vCPUs (AMD EPYC).", "HSE06 levels in VASP, 4 runs (100 atoms): 66 to 149 s each on 16 vCPUs (AMD EPYC, Intel Xeon).", "r²SCAN optical spectrum in VASP, 4 runs (100 atoms): 263 to 579 s each on 16 vCPUs (AMD EPYC).", "melt and quench on the learned potential PET-MAD-S 1.6 (100 atoms): 7,659 s on 4 vCPUs (AMD EPYC)."]}